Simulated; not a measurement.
{"material": "amorphous SiO₂/largely crystalline HfO₂ with an oxide layer of Lu, at 3.6×10¹⁴ cations/cm²", "family": "thinner and thicker dipole layers between amorphous silica and largely crystalline hafnia", "design": {"dopant": "Lu", "codopant": null, "share": 50, "cations": 4}, "added_cations_1e14_per_cm2": {"Lu": 3.63}, "method": "Learned potentials made this structure. NEP89 quenched the two films, and PET-MAD relaxed them, and then, with every mass set to 25 u, melted the middle of the stack at 5000 K, held it at 3200 K for 4.5 ps, cooled it to 1400 K in 9 ps and then to 100 K, and relaxed it. r²SCAN at 500 eV (PAW, Γ point, dipole correction) then relaxed it for up to 12 steps, towards 0.12 eV/Å. Atoms tagged 0 stayed where the potentials put them, and those tagged 2 moved as one body. The undoped stacks' and crystalline oxides' values were calculated beforehand in the DFT code, with the same PAW files. A threshold shift is the vacuum step of a blank, which is the same stack with a layer of HfO₂, less this stack's. The blank's layer has as many cations as this one. What HSE06 adds to the blank is taken from a blank with eight. No cell was tested for whether bonds still join the silica to the hafnia.", "check_against_measurements": "At this dose the method failed its check. With La, Al and Y, mean shifts from the blank were 0.165 V off, where predicting no shift gives 0.166, though the three came out in the measured order. From the stack with no layer, which wasn't the check's zero, they were 0.05 V off. The measured values were interpolated or scaled from other doses, and the other elements and quantities are unchecked at this one. No measured shift was compared for Lu.", "limits": "There is no silicon channel, gate metal or fixed charge, and the layer was put at the interface by hand. The potentials have no explicit long-range electrostatics. PET-MAD's energies favour large dipoles more than r²SCAN's do, so it probably exaggerates differences between layers. The slab's free faces can set its gap. The melt's height is fixed by an assumed volume for each oxide, which the added thickness mostly repeats.", "note": "This is one small glass. Its step scatters from glass to glass by 0.6 to 1.2 V, depending on the layer, so only the mean of many is a prediction. A state's shares are as the DFT code divides it among the atoms, and another division would give other shares.", "zero_of_the_shifts": "The blank only adds HfO₂ to HfO₂, which should shift nothing, yet its vacuum step lies 0.21 ± 0.05 V from that of the stack with no layer, for an unknown cause. So the zero of these shifts is unsure by about that much, and those from the blank were mostly more negative than the measured ones. This layer's mean shift is negative from the blank and positive from the stack with no layer, so the calculation doesn't show which way it moves a threshold.", "threshold_shift_of_all_cells_V": {"mean": -0.047, "standard_error": 0.087, "cells": 128, "mean_from_the_stack_with_no_layer": 0.166}, "r2SCAN": {"vacuum_step_hafnia_less_silica_eV": -0.583, "slab_gap_eV": 3.557, "highest_filled_state_shares": {"O": 0.96, "Si": 0.0, "Hf": 0.04, "Lu": 0.0}, "lowest_empty_state_shares": {"O": 0.45, "Si": 0.01, "Hf": 0.52, "Lu": 0.02}, "threshold_shift_V": -1.286, "largest_force_left_eV_per_angstrom": 0.082, "dopants": {"Lu": {"effective_coordination_number": 4.84, "oxygen_bond_angstrom": 2.208, "share_of_its_oxygens_on_Si": 0.57, "share_of_its_oxygens_on_Hf": 0.71}}, "Si_O_Si_bridges": 40, "oxygens_on_one_Si": 16, "O_O_bonds": 0}, "structure_from_the_learned_potentials": {"cell_angstrom": [10.5, 10.5, 28.0], "elements": "O O O O Si O O Si Si Si O O Si O O O O Si Si O O O O O Si Si O Si O O O O O Si Si Si O Si Si Si Si O O O O O O Si O O O O O O O O O O Si Si Si O O Si O O Si O O O Si O O O Hf O O Hf O O O Hf O O Hf O Hf Hf O O O O Hf Hf Hf O O O Hf Hf O O O O O O O Hf Hf Hf Hf O O Hf Hf O O O O Hf O O Hf Hf O Hf O Hf O O O Hf O O O O O O Hf O O O O O O O O O Lu Lu Lu O Lu O", "tags": "0100101111100111011011101001101010000000011100100110101000010000011011102121121212222122211211122112222222111111122211111211211212121212222212111111111111", "positions_angstrom": [[6.782, 2.084, 7.498], [9.466, 8.156, 10.702], [2.41, 1.189, 8.295], [6.141, 0.869, 5.258], [3.416, 4.528, 13.915], [6.708, 7.78, 6.527], [6.833, 7.523, 10.339], [9.439, 2.443, 11.108], [10.312, 5.059, 9.796], [9.847, 8.206, 12.293], [4.517, 9.28, 18.267], [4.824, 8.987, 5.379], [7.979, 6.825, 6.945], [5.045, 2.435, 11.891], [4.536, 6.136, 9.974], [8.856, 5.717, 10.193], [10.348, 5.186, 8.18], [2.582, 0.268, 9.648], [8.386, 7.24, 9.875], [9.706, 1.882, 7.901], [1.331, 0.48, 10.656], [8.699, 7.423, 13.117], [0.824, 7.593, 12.798], [5.014, 4.557, 7.695], [5.368, 0.944, 11.191], [10.426, 5.354, 6.565], [1.465, 5.712, 6.113], [1.439, 1.302, 12.032], [2.348, 9.233, 9.197], [2.702, 5.34, 8.391], [1.039, 5.758, 10.566], [10.083, 3.88, 6.008], [10.3, 3.493, 10.242], [9.359, 0.531, 8.735], [7.016, 2.098, 5.885], [4.957, 0.007, 5.986], [5.346, 5.989, 5.437], [6.513, 0.741, 8.355], [1.21, 9.049, 8.019], [5.143, 7.518, 6.046], [9.977, 2.309, 6.354], [6.162, 5.542, 11.925], [2.257, 0.537, 13.186], [2.659, 5.967, 13.929], [9.336, 6.486, 6.069], [7.905, 10.429, 8.374], [3.907, 0.413, 10.587], [2.366, 6.455, 7.264], [0.948, 1.643, 6.019], [5.881, 10.473, 12.326], [6.214, 1.178, 9.865], [7.331, 5.355, 7.134], [4.934, 4.428, 14.476], [8.602, 1.874, 5.545], [3.967, 3.534, 9.828], [1.222, 7.476, 7.809], [6.362, 3.542, 5.485], [3.753, 7.246, 6.91], [2.174, 0.802, 6.699], [5.593, 6.776, 11.112], [5.979, 4.816, 6.415], [10.334, 9.829, 8.294], [5.356, 10.391, 7.584], [4.13, 4.898, 9.012], [1.809, 9.721, 6.671], [1.076, 4.425, 18.36], [3.721, 3.238, 11.371], [3.577, 0.885, 5.879], [9.236, 1.071, 10.256], [4.479, 7.718, 11.92], [1.904, 4.188, 16.923], [8.545, 7.534, 8.264], [7.581, 5.608, 20.915], [2.812, 8.646, 14.614], [2.329, 6.728, 21.212], [1.331, 5.477, 16.134], [6.935, 1.386, 16.725], [9.331, 1.476, 21.213], [10.0, 7.408, 15.663], [7.579, 8.135, 20.723], [5.708, 1.575, 19.07], [4.079, 4.144, 22.312], [4.071, 2.887, 20.729], [5.829, 8.1, 22.675], [2.329, 1.479, 21.213], [4.501, 6.655, 16.784], [5.831, 6.726, 21.207], [4.078, 9.393, 22.31], [2.332, 5.294, 22.742], [7.686, 1.704, 14.065], [4.482, 1.007, 14.536], [0.576, 8.134, 20.726], [5.913, 5.391, 16.006], [6.38, 0.528, 15.048], [4.025, 0.596, 18.575], [5.832, 5.292, 22.735], [0.577, 2.885, 20.731], [0.456, 0.801, 15.13], [8.192, 7.55, 15.02], [5.83, 1.477, 21.212], [9.33, 2.849, 22.683], [2.327, 8.101, 22.681], [5.829, 0.041, 22.738], [2.33, 0.043, 22.739], [4.079, 0.362, 20.92], [7.579, 2.884, 20.728], [8.723, 4.019, 18.214], [7.446, 2.431, 18.316], [9.369, 0.543, 14.062], [0.524, 2.506, 18.656], [3.85, 8.664, 16.497], [3.244, 0.339, 16.711], [5.396, 9.095, 15.143], [0.579, 9.39, 22.31], [7.58, 9.389, 22.308], [9.33, 0.039, 22.74], [3.59, 4.598, 12.246], [7.364, 6.715, 16.806], [8.091, 9.659, 14.941], [1.4, 7.258, 14.961], [9.342, 6.722, 19.034], [7.58, 0.36, 20.921], [2.412, 1.368, 15.145], [7.733, 5.73, 18.538], [9.329, 8.098, 22.678], [4.124, 5.604, 18.605], [1.409, 2.643, 16.71], [7.581, 4.143, 22.308], [2.538, 6.583, 19.075], [9.329, 5.292, 22.737], [1.913, 7.985, 16.813], [0.58, 4.141, 22.315], [2.203, 1.436, 19.085], [5.828, 2.852, 22.68], [7.317, 5.57, 14.583], [0.58, 0.358, 20.92], [0.582, 5.607, 20.921], [2.328, 2.851, 22.685], [9.332, 6.726, 21.208], [4.071, 8.137, 20.726], [9.276, 1.576, 18.939], [4.079, 5.61, 20.92], [5.871, 6.342, 19.152], [3.488, 4.211, 17.274], [2.57, 3.298, 14.478], [9.884, 9.758, 12.706], [8.17, 3.103, 11.75], [10.424, 1.865, 12.413], [2.469, 6.579, 11.749], [6.863, 4.018, 13.045], [0.7, 6.669, 18.049], [2.298, 2.595, 11.601], [4.183, 9.558, 13.291], [6.278, 4.234, 17.567]]}, "structure_after_r2SCAN": {"cell_angstrom": [10.5, 10.5, 28.0], "elements": "O O O O Si O O Si Si Si O O Si O O O O Si Si O O O O O Si Si O Si O O O O O Si Si Si O Si Si Si Si O O O O O O Si O O O O O O O O O O Si Si Si O O Si O O Si O O O Si O O O Hf O O Hf O O O Hf O O Hf O Hf Hf O O O O Hf Hf Hf O O O Hf Hf O O O O O O O Hf Hf Hf Hf O O Hf Hf O O O O Hf O O Hf Hf O Hf O Hf O O O Hf O O O O O O Hf O O O O O O O O O Lu Lu Lu O Lu O", "tags": "0100101111100111011011101001101010000000011100100110101000010000011011102121121212222122211211122112222222111111122211111211211212121212222212111111111111", "positions_angstrom": [[6.782, 2.084, 7.498], [9.372, 8.187, 10.721], [2.41, 1.189, 8.295], [6.141, 0.869, 5.258], [3.263, 4.564, 13.907], [6.708, 7.78, 6.527], [6.784, 7.52, 10.332], [9.364, 2.472, 11.096], [10.276, 5.078, 9.794], [9.703, 8.255, 12.32], [4.204, 9.378, 18.296], [4.824, 8.987, 5.379], [7.979, 6.825, 6.945], [4.984, 2.463, 11.891], [4.542, 6.142, 9.945], [8.82, 5.733, 10.181], [10.348, 5.186, 8.18], [2.545, 0.282, 9.66], [8.335, 7.252, 9.874], [9.706, 1.882, 7.901], [1.277, 0.479, 10.65], [8.564, 7.487, 13.168], [0.673, 7.632, 12.805], [5.014, 4.557, 7.695], [5.321, 0.968, 11.198], [10.426, 5.354, 6.565], [1.465, 5.712, 6.113], [1.348, 1.322, 12.021], [2.333, 9.243, 9.207], [2.702, 5.34, 8.391], [0.999, 5.787, 10.555], [10.083, 3.88, 6.008], [10.241, 3.516, 10.245], [9.359, 0.531, 8.735], [7.016, 2.098, 5.885], [4.957, 0.007, 5.986], [5.346, 5.989, 5.437], [6.513, 0.741, 8.355], [1.21, 9.049, 8.019], [5.143, 7.518, 6.046], [9.977, 2.309, 6.354], [6.092, 5.56, 11.952], [2.119, 0.555, 13.2], [2.509, 6.002, 13.918], [9.336, 6.486, 6.069], [7.905, 10.429, 8.374], [3.855, 0.435, 10.611], [2.366, 6.455, 7.264], [0.948, 1.643, 6.019], [5.806, 10.512, 12.36], [6.175, 1.166, 9.866], [7.331, 5.355, 7.134], [4.765, 4.484, 14.501], [8.602, 1.874, 5.545], [3.933, 3.543, 9.83], [1.222, 7.476, 7.809], [6.362, 3.542, 5.485], [3.753, 7.246, 6.91], [2.174, 0.802, 6.699], [5.538, 6.788, 11.118], [5.979, 4.816, 6.415], [10.334, 9.829, 8.294], [5.356, 10.391, 7.584], [4.13, 4.898, 9.012], [1.809, 9.721, 6.671], [0.718, 4.572, 18.323], [3.654, 3.263, 11.371], [3.577, 0.885, 5.879], [9.193, 1.095, 10.244], [4.412, 7.735, 11.901], [1.611, 4.276, 16.948], [8.545, 7.534, 8.264], [7.206, 5.734, 20.916], [2.681, 8.642, 14.563], [1.955, 6.853, 21.212], [1.129, 5.553, 16.092], [6.711, 1.437, 16.76], [8.957, 1.601, 21.213], [9.81, 7.457, 15.749], [7.204, 8.26, 20.723], [5.347, 1.678, 19.058], [3.705, 4.269, 22.312], [3.696, 3.012, 20.729], [5.455, 8.225, 22.675], [1.954, 1.604, 21.214], [4.237, 6.749, 16.773], [5.457, 6.851, 21.207], [3.704, 9.518, 22.31], [1.958, 5.419, 22.742], [7.509, 1.821, 14.11], [4.301, 1.051, 14.562], [0.202, 8.259, 20.726], [5.708, 5.504, 16.016], [6.206, 0.597, 15.075], [3.664, 0.686, 18.613], [5.458, 5.417, 22.736], [0.203, 3.01, 20.731], [0.256, 0.839, 15.108], [8.014, 7.612, 15.064], [5.456, 1.602, 21.212], [8.956, 2.974, 22.684], [1.952, 8.226, 22.682], [5.455, 0.166, 22.739], [1.956, 0.168, 22.74], [3.704, 0.487, 20.92], [7.204, 3.009, 20.728], [8.476, 4.072, 18.33], [7.124, 2.502, 18.353], [9.18, 0.613, 14.035], [0.131, 2.662, 18.664], [3.633, 8.762, 16.5], [2.96, 0.423, 16.718], [5.227, 9.166, 15.173], [0.205, 9.515, 22.311], [7.206, 9.514, 22.309], [8.956, 0.164, 22.74], [3.481, 4.622, 12.241], [7.126, 6.808, 16.835], [7.921, 9.736, 14.928], [1.225, 7.308, 14.944], [9.008, 6.822, 19.033], [7.206, 0.485, 20.922], [2.188, 1.445, 15.156], [7.43, 5.784, 18.587], [8.954, 8.223, 22.678], [3.752, 5.781, 18.597], [1.121, 2.745, 16.696], [7.207, 4.268, 22.308], [2.155, 6.734, 19.062], [8.954, 5.417, 22.738], [1.697, 8.091, 16.766], [0.206, 4.266, 22.315], [1.828, 1.573, 19.08], [5.454, 2.977, 22.68], [7.16, 5.634, 14.62], [0.206, 0.483, 20.921], [0.207, 5.732, 20.922], [1.954, 2.976, 22.685], [8.957, 6.851, 21.209], [3.697, 8.262, 20.726], [8.934, 1.639, 18.966], [3.704, 5.736, 20.921], [5.541, 6.39, 19.151], [3.181, 4.302, 17.367], [2.398, 3.335, 14.433], [9.738, 9.813, 12.708], [8.081, 3.104, 11.747], [10.342, 1.905, 12.392], [2.377, 6.644, 11.778], [6.774, 4.017, 13.099], [0.343, 6.818, 17.969], [2.242, 2.588, 11.578], [4.049, 9.632, 13.307], [6.08, 4.293, 17.51]]}, "run_times": ["melt and quench of 2 cells with the learned potential PET-MAD, 64 runs (154 atoms): 1,735 to 4,875 s each on 4 vCPUs (AMD EPYC, Intel Xeon).", "r²SCAN relaxation, 128 runs (154 atoms): 93 to 988 s each on 16 vCPUs (AMD EPYC, Intel Xeon).", "HSE06 single point, 4 runs (154 atoms): 385 to 633 s each on 16 vCPUs (AMD EPYC, Intel Xeon)."]}